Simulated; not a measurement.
{"material": "amorphous As₁₈P₉Se₅₂Te₂₁", "nominal_atomic_percent": {"As": 18.0, "P": 9.0, "Se": 52.0, "Te": 21.0}, "how_its_cells_were_made": "A learned potential (a NEP) cooled 6 melts of about 100 atoms (starting temperature 1200 K) at 0.7 K/ps, under 0.3 GPa, and another, PET-MAD, annealed them. VASP, in r²SCAN+rVV10 without spin, then relaxed each glass's atoms and volume at 0 K. The melts were cooled under a load, which was chosen to bring six trial glasses near their measured densities. So fast a quench leaves more disorder than a real glass has, and the composition may really crystallise or unmix.", "cell": "Number 2 of 6. One cell's values scatter about the glass's.", "atoms_in_the_cell": {"As": 19, "P": 9, "Se": 54, "Te": 22}, "structure": {"method": "A learned potential's quench, last relaxed in r²SCAN+rVV10 by our DFT code.", "cubic_cell_side_angstrom": 14.735, "positions_angstrom": {"As": [[10.63, 7.65, 7.48], [4.3, 9.07, 14.29], [12.09, 3.84, 2.9], [0.97, 6.97, 5.68], [8.63, 5.83, 12.23], [5.21, 14.06, 2.57], [8.88, 11.08, 8.25], [7.3, 13.47, 11.51], [0.46, 2.55, 13.18], [10.06, 5.52, 0.76], [8.94, 5.04, 9.15], [14.09, 8.89, 3.33], [1.61, 10.99, 11.28], [8.02, 8.49, 5.0], [13.04, 5.02, 6.8], [13.83, 1.76, 10.13], [6.01, 4.71, 7.04], [14.2, 13.72, 12.72], [10.69, 10.82, 11.27]], "P": [[11.07, 2.72, 8.19], [4.62, 5.29, 3.68], [2.47, 7.94, 9.47], [7.34, 11.96, 5.31], [5.34, 14.58, 8.58], [9.9, 7.84, 12.14], [12.14, 1.56, 6.42], [6.03, 1.35, 13.94], [5.21, 8.51, 11.18]], "Se": [[12.25, 5.94, 1.62], [10.49, 4.74, 13.24], [11.56, 7.41, 10.83], [10.58, 8.51, 14.18], [6.69, 12.32, 0.45], [10.22, 7.56, 5.09], [0.91, 2.1, 2.5], [3.15, 7.42, 11.61], [5.8, 10.98, 6.35], [9.84, 12.59, 9.89], [12.93, 2.27, 12.32], [3.94, 0.99, 3.77], [1.24, 2.64, 10.88], [7.35, 0.21, 9.6], [7.68, 7.08, 3.08], [4.01, 1.38, 9.66], [10.43, 12.07, 13.4], [13.59, 8.11, 5.57], [13.9, 14.01, 10.3], [4.45, 9.09, 9.12], [5.98, 2.47, 6.22], [6.78, 0.78, 1.27], [5.35, 7.31, 2.8], [4.33, 2.8, 14.28], [5.8, 3.71, 2.55], [9.52, 3.86, 7.03], [7.07, 13.99, 4.3], [11.01, 10.0, 7.83], [8.92, 12.88, 6.66], [12.69, 14.37, 7.18], [0.62, 7.96, 0.27], [1.83, 14.35, 12.72], [14.01, 2.83, 6.15], [5.26, 14.5, 12.54], [0.51, 10.86, 4.13], [7.81, 2.31, 13.09], [2.67, 8.53, 6.36], [4.59, 12.66, 9.62], [0.86, 4.84, 13.68], [10.53, 1.5, 9.83], [12.39, 4.36, 9.02], [8.64, 9.51, 11.25], [0.74, 9.44, 9.67], [4.97, 10.44, 12.45], [10.0, 3.32, 1.84], [1.49, 13.77, 1.88], [10.77, 1.53, 4.75], [1.07, 12.04, 7.42], [2.85, 5.52, 2.26], [14.19, 11.33, 12.28], [8.41, 7.23, 8.29], [8.4, 10.63, 3.81], [0.28, 5.94, 7.8], [6.65, 4.45, 9.36]], "Te": [[14.07, 12.59, 1.08], [3.63, 13.7, 5.32], [4.86, 4.92, 12.93], [11.79, 10.0, 2.72], [2.02, 10.12, 0.33], [13.4, 2.22, 1.21], [2.67, 9.5, 3.95], [13.69, 7.92, 13.01], [3.17, 13.39, 0.04], [7.56, 3.06, 4.32], [5.85, 10.17, 1.42], [6.9, 6.29, 14.18], [8.65, 10.45, 14.73], [0.87, 14.07, 5.89], [9.13, 14.58, 13.06], [1.95, 13.24, 9.58], [12.53, 14.1, 2.82], [0.25, 5.98, 11.49], [3.48, 4.9, 7.75], [12.05, 11.96, 4.61], [1.04, 4.37, 3.67], [2.7, 2.29, 7.65]]}}, "density": {"method": "The volume that VASP's r²SCAN+rVV10 gave after the learned potential's quench.", "known_error": "It was about 4% under the measured density in 32 chalcogenide glasses and films.", "g_per_cm3": 4.55}, "thermal_conductivity": {"method": "Calculated by the harmonic theory of Allen and Feldman, in r²SCAN+rVV10 without spin, by our plane-wave PAW DFT code. That relaxed the cell's atoms again at its volume, to 0.003 eV/Å, and found its force constants by perturbation theory, at 300 eV and Γ. They were interpolated to 4×4×4 wavevectors, with the long-ranged forces of the Born charges. A mode's diffusivity sums its couplings to the others by the heat flux, and we gave that sum's delta function a Gaussian's standard deviation of 0.34 meV, which is four spacings of the lower half of the modes. The modes have Bose–Einstein statistics, and the structure is frozen at every temperature. Anharmonicity, the long free paths of sound waves, any electrons' heat and a film's interfaces are left out.", "known_error": "It usually reads low, and it failed its check on changes. For about 35 chalcogenide glasses and films at room temperature, it gave a median of about 0.75 of the measured value, and 0.6 to 1.15 for eight in ten. Most bulk selenides read about 0.7, as did Ge₂Sb₂Te₅, the best-measured film, while one laboratory's films and two Te-rich glasses mostly read high. It followed the changes among bulk Ge–Ga–Se glasses, but among like tellurides it did worse than assuming none. Other temperatures are unchecked, and many such glasses soften or crystallise below 600 K.", "at_300_k_w_per_m_k": 0.13, "along_x_y_and_z_at_300_k_w_per_m_k": [0.118, 0.146, 0.126], "by_temperature_w_per_m_k": {"100 K": 0.122, "150 K": 0.126, "200 K": 0.128, "250 K": 0.129, "300 K": 0.13, "400 K": 0.131, "500 K": 0.131, "600 K": 0.131}}, "dielectric_response": {"method": "Perturbation theory in r²SCAN+rVV10 by our DFT code, on one shifted k-point, with the ions' part from the harmonic modes at Γ. One soft mode can dominate that part in a cell.", "known_error": "These weren't checked against measurements, and defect levels in a quenched cell's gap can inflate them. In 99 chalcogenide cells the electronic constant was a median 6% above that of a method in VASP, and the static one 9%. In this cell, the program warned that the k-points may be too few for this response.", "electronic_dielectric_constant": 9.61, "static_dielectric_constant": 15.3, "mean_born_charges_e": {"As": 1.84, "P": 1.75, "Se": -1.17, "Te": 0.57}}, "run_times": ["r²SCAN+rVV10 relaxation, perturbation theory with a field and Allen–Feldman sums in our DFT code (104 atoms): 4,082 s on 16 vCPUs (Intel Xeon)."]}